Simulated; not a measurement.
{"formula": "Zr5Sn3B", "space_group": "P6_3/mcm", "property": "electron–phonon coupling and superconductivity", "method": {"name": "Harmonic phonons and their coupling to the electrons by linear response in r²SCAN, without spin–orbit coupling, and then the isotropic Eliashberg equations, with an assumed μ* of 0.13, the conventional value (arXiv:cond-mat/9604124), which we take at the phonons' root mean square energy", "program": "dft", "known_error": "In our tests on 39 superconductors it gave 0.3 to 5.5 times the measured transition temperature, and typically 1.3 times, on 20 its λ was typically 1.5 times the value inferred from experiment, and a few metals that hardly superconduct, or don't, got transitions of up to 12 K."}, "notes": ["The mesh of phonons stands for a supercell 12 Å wide. The electrons' smearing of 0.4 eV, with which the phonons were calculated, can hide a weak charge-density wave. For the sums over the Fermi surface, the phonons and their coupling were interpolated onto a much denser mesh.", "The anisotropic transition temperature is from equations that let the gap vary over the Fermi surface, and follow the density of states away from the Fermi level.", "A transition temperature of zero means that none was found down to 0.1 K."], "caution": "Some of these results are doubtful; see the notes after them.", "structure": {"cell": {"a": 8.552, "c": 5.829}, "sites": [["Zr", "4d", "1/3", "2/3", 0], ["Zr", "6g", 0.2295, 0, 0.25], ["Sn", "6g", 0.6013, 0, 0.25], ["B", "2b", 0, 0, 0]], "relaxed_in": "r²SCAN", "starting_structure": "a calculated one from the Materials Project"}, "values": {"electron_phonon_coupling_lambda": 0.35, "lambda_by_the_element_that_moves": {"Zr": 0.18, "Sn": 0.15, "B": 0.03}, "three_lowest_branches_share_of_lambda_percent": 20, "most_strongly_coupled_share_of_the_zone_that_gives_half_of_lambda_percent": 40, "superconducting_temperature_K": 0.0, "superconducting_temperature_at_other_mu_star_K": {"0.10": 0.3, "0.16": 0}, "superconducting_temperature_anisotropic_K": 0.1, "sommerfeld_coefficient_with_phonon_enhancement_mJ_per_K2_per_mol_of_formula_units": 14, "states_of_both_spins_at_fermi_level_per_eV_per_atom": 0.5, "plasma_energy_eV": 2.7, "root_mean_square_fermi_speed_1e6_m_per_s": 0.34, "coupling_weighted_logarithmic_mean_phonon_energy_meV": 15, "coupling_weighted_root_mean_square_phonon_energy_meV": 22, "lambda_times_mean_square_phonon_energy_meV2": 170, "phonon_energy_below_which_half_of_lambda_lies_meV": 14, "highest_phonon_energy_meV": 64}, "ground_state": {"method": "r²SCAN", "program": "dft", "energy_above_hull_meV_per_atom": 0, "magnetic_order": "none"}, "notes_on_the_results": {"notes": ["The density of states is averaged over much less than 0.1 eV, and a mean over that range differs from it.", "With an eighth of the points on the mesh for the Fermi surface, λ comes out within 1%. The full mesh's density of states is within 3% of the converged one. The phonons' own mesh wasn't refined."]}, "run_times": {"this_property": ["r²SCAN single point (18 atoms, 36 k-points): 12 s on 4 vCPUs (AMD EPYC).", "r²SCAN single point (18 atoms, 324 k-points): 11 s on 16 vCPUs (AMD EPYC).", "r²SCAN relaxation (18 atoms, 175 k-points, 2 steps): 10 s on 16 vCPUs (AMD EPYC).", "r²SCAN DFPT electron–phonon coupling with its ground state, Boltzmann resistivity and Eliashberg equations (18 atoms, 6×6×6 k-mesh, 2×2×2 q-mesh, 14×14×14 fine k- and q-mesh): 29 min on 60 vCPUs (Intel Xeon).", "Together these used 29 vCPU-hours."]}}